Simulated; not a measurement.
{"formula": "La4AuTe2Se", "space_group": "P2/m", "property": "relaxed structure and formation energy", "method": {"name": "r²SCAN+rVV10", "program": "dft"}, "notes": ["A learned potential took the relaxation's first steps, and DFT finished it. No distortion of lower symmetry was looked for, except any that an order of spins or orbitals brings, so the crystal may be unstable against one.", "The values with spin–orbit coupling rest on a further run, with no atom moved. All the others leave it out.", "The hull is built from a list of measured and predicted phases of these elements, in the same method. Most of those were relaxed by a learned potential and then loosely by DFT, which in a few left the potential's cell as it was.", "In our tests the cohesive energies of 22 transition metals missed by 0.4 eV per atom on average, and a compound carries its elements' errors in proportion.", "The states at the Fermi level are averaged over about 0.1 eV.", "A label such as La1 counts that element's sites, in the structure's order.", "Our list of phases has no other structure of this formula, so none was compared."], "structure": {"cell": {"a": 7.786, "b": 4.35, "c": 7.861, "beta": 108.88}, "sites": [["La", "2m", 0.2585, 0, 0.7668], ["La", "2n", 0.2372, 0.5, 0.2276], ["Au", "1a", 0, 0, 0], ["Te", "1f", 0, 0.5, 0.5], ["Te", "1g", 0.5, 0, 0.5], ["Se", "1e", 0.5, 0.5, 0]], "relaxed_in": "r²SCAN+rVV10", "before_relaxation": {"source": "a calculated one from the Alexandria database", "space_group": "P2/m", "cell": {"a": 7.798, "b": 4.385, "c": 7.866, "beta": 109}, "sites": [["La", "2m", 0.2604, 0, 0.766], ["La", "2n", 0.2412, 0.5, 0.2308], ["Au", "1a", 0, 0, 0], ["Te", "1f", 0, 0.5, 0.5], ["Te", "1g", 0.5, 0, 0.5], ["Se", "1e", 0.5, 0.5, 0]]}}, "values": {"formation_energy_eV_per_atom": -1.684, "energy_above_hull_meV_per_atom": 23, "cohesive_energy_eV_per_atom": 5.24, "band_gap_eV": 0.0, "states_at_fermi_level_per_eV_per_atom": 0.83, "unenhanced_sommerfeld_coefficient_mJ_per_K2_per_mol_of_atoms": 1.97, "density_g_per_cm3": 7.16, "volume_Å3_per_atom": 31.49, "magnetic_order": "none", "formation_energy_with_spin_orbit_eV_per_atom": -1.694, "band_gap_with_spin_orbit_eV": 0.0, "states_at_fermi_level_with_spin_orbit_per_eV_per_atom": 0.8, "dimensions_of_bonding": 3, "is_polar": false, "nearest_neighbours_Å": {"La–Au": 3.03, "La–Se": 3.07, "La–Te": 3.23}, "neighbours": {"La1": "2 Se at 3.07 Å, 1 Au at 3.13 Å and 3 Te (2 at 3.23 and 1 at 3.24 Å)", "La2": "2 Au at 3.03 Å, 1 Se at 3.12 Å and 3 Te (1 at 3.25 and 2 at 3.27 Å)", "Au": "6 La (4 at 3.03 and 2 at 3.13 Å) [octahedron]", "Te1": "6 La (4 at 3.23 and 2 at 3.25 Å)", "Te2": "6 La (2 at 3.24 and 4 at 3.27 Å)", "Se": "6 La (4 at 3.07 and 2 at 3.12 Å)"}, "lowest_mixture_of_other_formulas": [{"formula": "LaTe", "space_group": "Fm-3m", "share_of_atoms": 0.5, "formation_energy_eV_per_atom": -1.842, "structure_is_from": "the Materials Project"}, {"formula": "LaAu", "space_group": "Cmcm", "share_of_atoms": 0.25, "formation_energy_eV_per_atom": -0.87, "structure_is_from": "the Materials Project"}, {"formula": "LaSe", "space_group": "Fm-3m", "share_of_atoms": 0.25, "formation_energy_eV_per_atom": -2.274, "structure_is_from": "the Materials Project"}], "energy_above_that_mixture_meV_per_atom": 23}, "notes_on_the_results": {"notes": ["Through its 3 Te and 2 Se, La1 shares edges with 8 La, and corners with 9 La (La–Se/Te–La 87 to 180°). Through its 3 Te and 1 Se, La2 shares edges with 5 La, and corners with 10 La (La–Se/Te–La 84 to 180°). That count leaves out Au.", "The formation energy is relative to double hcp La, fcc Au, trigonal Te and trigonal Se.", "No lower state came from starting with parallel or opposed spins. The relaxation ended with a net 0.07 μB in its cell of 8 atoms, which counts as only a trace, so the final run had no spin."], "on_the_method": {"known_error": "On compounds with a large volume per atom in our tests, it missed measured formation enthalpies by 0.06 eV per atom and volumes by 1.7% on average. Its competing phases and elements may have used any of our builds. Put on one zero, their energies agreed within 0.13 meV per atom in nine of ten, but about one magnetic run in fifty ended in another state."}}, "run_times": {"relaxation_and_ground_state": ["The learned potential PET-MAD, first guess at the structure, which DFT may not use (8 atoms): 10 s on 4 vCPUs (Intel Xeon).", "r²SCAN+rVV10 single point, 3 runs (8 atoms): from 13 s (120 k-points, light settings) to 19 s (36 k-points, spin-polarised) on 4 vCPUs (AMD EPYC), summing to 46 s.", "r²SCAN+rVV10 single point, 9 runs: from 10 s (8 atoms, 120 k-points, spin-polarised, light settings) to 34 s (16 atoms, 64 k-points, spin-polarised, light settings) on 16 vCPUs (AMD EPYC), summing to 2.7 min.", "r²SCAN+rVV10 relaxation, 2 runs (8 atoms, 144 k-points, spin-polarised, 6 steps): 48 to 49 s each on 16 vCPUs (AMD EPYC).", "r²SCAN+rVV10 single point with band energies (8 atoms, 180 k-points, bands at 265 k-points): 12 s on 16 vCPUs (AMD EPYC).", "r²SCAN+rVV10 single point with density of states (8 atoms, 80 k-points, 640-point k-mesh for the density of states): 10 s on 16 vCPUs (AMD EPYC).", "r²SCAN+rVV10+SOC single point with density of states (8 atoms, 80 k-points, 640-point k-mesh for the density of states): 44 s on 16 vCPUs (AMD EPYC).", "Together these used 91 vCPU-minutes."]}}